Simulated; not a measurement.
{"formula": "ScHf2Cu4Ge4", "space_group": "Immm", "property": "electric field gradients and quadrupole couplings", "method": {"name": "r²SCAN", "program": "dft", "known_error": "In our tests on 74 crystals, 83 quadrupole couplings of various elements lay typically 10% from the measured ones, and within 25% four times in five, though small ones can be far off."}, "notes": ["The gradients are for atoms at rest. Vzz is the tensor's principal value of largest size. A coupling is the size of eQVzz/h, for the isotope's tabulated quadrupole moment Q (Stone, IAEA, INDC(NDS)-0833, 2021). A site's number counts its element's sites in the structure's order.", "Spin–orbit coupling is left out, which can move the gradients at and beside Hf. In our tests it moved some heavy elements' by next to nothing, and Bi's in Bi₂Se₃ by over half."], "caution": "Some of these results are doubtful; see the notes after them.", "values": {"sites": {"Sc": {"Vzz_1e21_V_per_m2": 0.2, "asymmetry": 0.33, "isotope": "45Sc", "quadrupole_coupling_size_MHz": 1.06, "highest_NQR_line_MHz": 0.224}, "Hf": {"Vzz_1e21_V_per_m2": 8.62, "asymmetry": 0.63, "isotope": "177Hf", "quadrupole_coupling_size_MHz": 703, "highest_NQR_line_MHz": 144}, "Cu": {"Vzz_1e21_V_per_m2": -1.31, "asymmetry": 0.29, "Vzz_axis": "towards a neighbouring Cu", "isotope": "63Cu", "quadrupole_coupling_size_MHz": 6.95, "highest_NQR_line_MHz": 3.52}, "Ge1": {"Vzz_1e21_V_per_m2": 6.38, "asymmetry": 0.03, "isotope": "73Ge", "quadrupole_coupling_size_MHz": 30.2, "highest_NQR_line_MHz": 5.04}, "Ge2": {"Vzz_1e21_V_per_m2": 7.49, "asymmetry": 0.2, "isotope": "73Ge", "quadrupole_coupling_size_MHz": 35.5, "highest_NQR_line_MHz": 5.9}}}, "structure": {"cell": {"a": 3.969, "b": 6.525, "c": 13.187}, "sites": [["Sc", "2a", 0, 0, 0], ["Hf", "4j", 0.5, 0, 0.3761], ["Cu", "8l", 0, 0.3056, 0.3273], ["Ge", "4h", 0, 0.1985, 0.5], ["Ge", "4i", 0, 0, 0.2161]], "relaxed_in": "r²SCAN", "starting_structure": "a calculated one from the Open Quantum Materials Database"}, "ground_state": {"method": "r²SCAN", "program": "dft", "energy_above_hull_meV_per_atom": 24, "magnetic_order": "none"}, "notes_on_the_results": {"notes": ["By Löwdin's projections, Cu's d orbitals hold 9.70 electrons, and dxy + dx²−y² − (dxz + dyz)/2 − dz² is +0.01, with z along the axis of Vzz. These counts move charge from anions to cations, so they compare only between sites with like neighbours, and to about 0.03 electron. A positive imbalance makes Vzz more positive, but uneven p orbitals, which aren't counted, often outweigh it.", "At Sc, Hf, Ge1 and Ge2, a coarser mesh of k-points may change the gradient by up to a quarter, or by 0.04 × 10²¹ V/m² where it is small."]}, "run_times": {"this_property": ["r²SCAN single point with electric field gradients (11 atoms, 1,080 k-points): 21 s on 16 vCPUs (Intel Xeon).", "r²SCAN single point with electric field gradients (11 atoms, 540 k-points): 49 s on 4 vCPUs (Intel Xeon).", "r²SCAN single point (11 atoms, 540 k-points): 63 s on 4 vCPUs (Intel Xeon).", "Together these used 13 vCPU-minutes."]}}